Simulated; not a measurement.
{"formula": "PbO", "space_group": "Pmn2_1", "property": "electric field gradients and quadrupole couplings", "method": {"name": "r²SCAN+rVV10", "program": "dft", "known_error": "In our tests on 74 crystals, 83 quadrupole couplings of various elements lay typically 10% from the measured ones, and within 25% four times in five, though small ones can be far off."}, "notes": ["The gradients are for atoms at rest. Vzz is the tensor's principal value of largest size. A coupling is the size of eQVzz/h, for the isotope's tabulated quadrupole moment Q (Stone, IAEA, INDC(NDS)-0833, 2021).", "Spin–orbit coupling is left out, which can move the gradients at and beside Pb. In our tests it moved some heavy elements' by next to nothing, and Bi's in Bi₂Se₃ by over half.", "We haven't compared a gradient at Pb with measurement, so the known error doesn't cover it.", "The remaining notes are on the crystal's structure and ground state.", "The gap in r²SCAN+rVV10 is typically 20 to 30% too narrow, by our tests.", "With spin–orbit coupling a gap in r²SCAN+rVV10 is usually too narrow, so it needn't be nearer the real one than the gap without."], "caution": "The crystal's structure or ground state is in some doubt; see the notes after the results.", "values": {"sites": {"Pb": {"Vzz_1e21_V_per_m2": -44.7, "asymmetry": 0.17}, "O": {"Vzz_1e21_V_per_m2": -2.23, "asymmetry": 0.67, "Vzz_axis": "at 66° to its shortest bond (to Pb)", "isotope": "17O", "quadrupole_coupling_size_MHz": 1.38, "highest_NQR_line_MHz": 0.386}}}, "structure": {"cell": {"a": 3.489, "b": 6.042, "c": 3.567}, "sites": [["Pb", "2a", 0, 0.2292, 0], ["O", "2a", 0, 0.8657, 0.0882]], "relaxed_in": "r²SCAN+rVV10", "starting_structure": "a calculated one from the Alexandria database"}, "ground_state": {"method": "r²SCAN+rVV10", "program": "dft", "energy_above_hull_meV_per_atom": 35, "magnetic_order": "none"}, "notes_on_the_results": {"notes": ["By Löwdin's projections, O's p orbital along the axis of Vzz holds 1.71 electrons, and the two across it 1.63 each on average. These counts move charge from anions to cations, so they compare only between sites with like neighbours, and to about 0.03 electron. In our tests an imbalance of under 0.2 electron followed the gradient poorly.", "The remaining notes are on the crystal's structure and ground state.", "The crystal lies 35 meV per atom above another structure of this formula, a measured one (COD 9012701) in space group P4/nmm."]}, "run_times": {"this_property": ["r²SCAN+rVV10 single point with electric field gradients (4 atoms, 486 k-points): 10 s on 4 vCPUs (AMD EPYC).", "r²SCAN+rVV10 single point (4 atoms, 486 k-points): 11 s on 4 vCPUs (AMD EPYC).", "Together these used 84 vCPU-seconds."]}}